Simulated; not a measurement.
{"material": "amorphous Zr₅₇Si₂₆Hf₁₇ oxide", "nominal_atomic_percent": {"Hf": 5.67, "O": 66.67, "Si": 8.67, "Zr": 19.0}, "how_its_cells_were_made": "The learned potential PET-MAD-S 1.6 cooled 6 melts of about 100 atoms (starting temperature 3900 to 4500 K) at 87 to 98 K/ps, with its pressure corrected to DFT's, to 45% of their starting temperature, and then to 300 K in a few ps. VASP, in r²SCAN+rVV10 without spin, then relaxed each glass's atoms and volume at 0 K. Springs kept the hot anions from pairing. So fast a quench leaves more disorder than a real glass has, and the composition may really crystallise or unmix.", "cell": "Number 3 of 6. One cell's values scatter about the glass's.", "atoms_in_the_cell": {"Hf": 6, "O": 66, "Si": 8, "Zr": 19}, "structure": {"method": "A learned potential's quench, last relaxed in r²SCAN+rVV10 by our DFT code.", "cubic_cell_side_angstrom": 10.645, "positions_angstrom": {"Hf": [[1.17, 1.07, 3.08], [4.94, 1.33, 9.26], [4.18, 1.64, 1.53], [5.69, 3.5, 6.89], [1.4, 6.06, 3.85], [9.47, 0.6, 0.91]], "O": [[2.59, 0.1, 1.88], [7.56, 4.07, 1.89], [6.15, 3.63, 4.86], [4.48, 10.46, 0.26], [4.56, 6.56, 9.17], [6.17, 1.65, 7.51], [7.83, 1.15, 1.78], [0.15, 8.73, 9.22], [1.25, 6.54, 9.81], [8.49, 9.37, 0.72], [7.44, 4.82, 7.28], [7.45, 0.93, 4.51], [2.52, 7.28, 5.34], [0.86, 2.45, 6.9], [4.94, 10.03, 8.32], [4.93, 5.39, 1.06], [0.6, 4.27, 3.29], [6.55, 9.76, 6.12], [1.11, 10.37, 7.29], [6.79, 0.26, 9.8], [5.89, 8.15, 1.4], [5.23, 2.93, 2.72], [10.57, 7.76, 6.57], [4.84, 7.84, 6.87], [6.19, 6.46, 3.72], [9.9, 4.37, 7.61], [1.84, 2.47, 4.62], [2.67, 4.47, 10.57], [2.6, 8.54, 8.11], [5.49, 5.61, 6.27], [7.03, 8.25, 8.96], [9.97, 7.42, 0.94], [10.34, 4.86, 0.54], [5.48, 0.26, 2.58], [2.2, 5.05, 7.83], [1.6, 6.12, 1.71], [8.85, 9.24, 7.74], [4.93, 8.53, 3.93], [9.31, 9.59, 5.2], [3.28, 1.47, 8.0], [7.45, 8.89, 3.21], [2.01, 10.3, 9.98], [9.65, 0.68, 9.59], [3.49, 9.86, 6.07], [1.59, 10.57, 4.64], [0.6, 5.38, 5.61], [10.02, 1.47, 4.42], [0.85, 2.87, 9.66], [8.68, 3.84, 4.6], [4.17, 1.29, 4.75], [3.02, 8.27, 0.77], [3.37, 5.34, 3.98], [8.49, 3.31, 9.31], [3.33, 2.05, 10.42], [3.78, 3.31, 6.25], [8.93, 6.63, 3.76], [9.3, 6.31, 8.86], [0.59, 7.97, 3.82], [0.12, 1.99, 1.57], [10.44, 10.19, 2.39], [4.9, 3.57, 8.8], [7.96, 7.25, 6.23], [7.17, 5.44, 9.6], [5.76, 2.24, 0.33], [8.8, 1.09, 6.81], [2.65, 2.67, 2.4]], "Si": [[0.43, 6.3, 0.54], [8.49, 4.8, 8.6], [2.97, 9.83, 0.56], [8.89, 0.62, 5.25], [6.16, 7.92, 2.96], [1.4, 9.56, 8.68], [4.01, 9.1, 7.42], [9.07, 8.42, 6.38]], "Zr": [[6.3, 4.21, 0.37], [3.86, 3.34, 4.19], [0.55, 5.99, 7.76], [9.46, 8.35, 2.77], [6.16, 6.64, 8.1], [2.47, 1.24, 6.2], [5.51, 10.47, 4.6], [3.45, 6.37, 0.12], [4.45, 6.79, 5.08], [7.7, 5.6, 4.94], [1.18, 3.67, 1.07], [2.68, 3.36, 8.79], [8.96, 8.2, 9.68], [0.04, 3.5, 5.16], [7.14, 10.43, 7.86], [6.52, 10.11, 1.02], [1.4, 8.89, 5.58], [7.25, 2.72, 3.26], [10.03, 2.23, 8.42]]}}, "density": {"method": "The volume that VASP's r²SCAN+rVV10 gave after the learned potential's quench.", "known_error": "It was 4% from the measured density (root mean square) in 45 oxide glasses and dense films.", "g_per_cm3": 5.62}, "thermal_conductivity": {"method": "Calculated by the harmonic theory of Allen and Feldman, in r²SCAN+rVV10 without spin, by our plane-wave PAW DFT code. That relaxed the cell's atoms again at its volume, to 0.003 eV/Å, and found its force constants by perturbation theory, at 500 eV and Γ. They were interpolated to 4×4×4 wavevectors, with the long-ranged forces of the Born charges. A mode's diffusivity sums its couplings to the others by the heat flux, and we gave that sum's delta function a Gaussian's standard deviation of 1.2 meV, which is four spacings of the lower half of the modes. The modes have Bose–Einstein statistics, and the structure is frozen at every temperature. Anharmonicity, the long free paths of sound waves, any electrons' heat and a film's interfaces are left out.", "known_error": "It usually reads low, and it failed its check on films. For about 55 bulk oxide glasses at room temperature, it gave a median 0.8 of the measured value, and 0.65 to 1.1 for eight in ten. About a quarter of those were measured as diffusivities, which we multiplied by our own heat capacities. For 19 oxide and nitride films the median was 0.8 too, but that range was 0.5 to 1.6, and it predicted the changes between one laboratory's films no better than assuming none. In–Zn and In–Ga–Zn oxides read 0.45 to 0.75, and no oxide of Hf or Zr could be checked. Other temperatures are nearly unchecked, and the cold values can be much lower still, as Si₃N₄'s was at 100 K.", "at_300_k_w_per_m_k": 0.872, "along_x_y_and_z_at_300_k_w_per_m_k": [0.851, 0.904, 0.86], "by_temperature_w_per_m_k": {"100 K": 0.419, "150 K": 0.591, "200 K": 0.716, "250 K": 0.807, "300 K": 0.872, "400 K": 0.954, "500 K": 1.0, "600 K": 1.03}}, "dielectric_response": {"method": "Perturbation theory in r²SCAN+rVV10 by our DFT code, on a shifted 2×2×2 mesh, with the ions' part from the harmonic modes at Γ. One soft mode can dominate that part in a cell.", "known_error": "These weren't themselves checked against measurements. In 356 oxide cells both constants were a median 2% above those of a method in VASP, whose static constant erred by about 25% against measured oxides. That one was 1.6 to 1.8 times too high for five of nine films with much La or Zr, and only 0.4 to 0.6 of the four highest measured constants, those of Nb₂O₅, SrTa₂O₆, LaLuO₃ and a bismuth borate.", "electronic_dielectric_constant": 4.15, "static_dielectric_constant": 21.2, "mean_born_charges_e": {"Hf": 4.86, "O": -2.35, "Si": 3.53, "Zr": 5.14}}, "run_times": ["r²SCAN+rVV10 relaxation, perturbation theory with a field and Allen–Feldman sums in our DFT code (99 atoms): 468 s on 16 vCPUs (AMD EPYC)."]}